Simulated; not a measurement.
{"formula": "La3Rh4Bi2Sb2", "space_group": "P-3m1", "property": "relaxed structure and formation energy", "method": {"name": "r²SCAN", "program": "our DFT code", "known_error": "On compounds other than oxides and halides in our tests, it missed measured formation enthalpies by 0.06 eV per atom and volumes by 1.6% on average. Its competing phases and elements may have used any of our builds. Put on one zero, their energies agreed within 0.13 meV per atom in nine of ten, but about one magnetic run in fifty ended in another state."}, "notes": ["A learned potential took the relaxation's first steps, and DFT finished it. No distortion of lower symmetry was looked for, except any that an order of spins or orbitals brings, so the crystal may be unstable against one.", "The values with spin–orbit coupling rest on a further run, with no atom moved. All the others leave it out. In our tests on six compounds, our DFT code and VASP differed by 0.01 eV per atom on average in the coupling's effect on the formation energy.", "The hull is built from a list of measured and predicted phases of these elements, in the same method. Most of those were relaxed by a learned potential and then loosely by DFT, which in a few left the potential's cell as it was.", "In our tests the cohesive energies of 22 transition metals missed by 0.4 eV per atom on average, and a compound carries its elements' errors in proportion.", "Without spin–orbit coupling, which lowers free atoms of Tl, Pb, Bi and Po, the cohesive energy is too high.", "The states at the Fermi level are averaged over about 0.1 eV.", "A label such as La1 counts that element's sites, in the structure's order.", "Our list of phases has no other structure of this formula, so none was compared."], "values": {"formation_energy_eV_per_atom": -0.824, "energy_above_hull_meV_per_atom": 107, "cohesive_energy_eV_per_atom": 4.75, "band_gap_eV": 0.0, "states_at_fermi_level_per_eV_per_atom": 0.49, "unenhanced_sommerfeld_coefficient_mJ_per_K2_per_mol_of_atoms": 1.15, "density_g_per_cm3": 9.29, "volume_Å3_per_atom": 24.2, "magnetic_order": "none", "formation_energy_with_spin_orbit_eV_per_atom": -0.806, "band_gap_with_spin_orbit_eV": 0.0, "states_at_fermi_level_with_spin_orbit_per_eV_per_atom": 0.52, "dimensions_of_bonding": 3, "is_polar": false, "nearest_neighbours_Å": {"Rh–Sb": 2.71, "Rh–Bi": 2.76, "La–Rh": 3.02}, "neighbours": {"La1": "6 Rh at 3.24 Å, 6 Sb at 3.45 Å and 2 La at 3.91 Å", "La2": "6 Rh (3 at 3.02 and 3 at 3.41 Å), 3 Sb at 3.21 Å, 3 Bi at 3.47 Å and 1 La at 3.91 Å", "Rh1": "3 Sb at 2.71 Å and 6 La (3 at 3.24 and 3 at 3.41 Å)", "Rh2": "4 Bi (1 at 2.76 and 3 at 2.81 Å), 3 La at 3.02 Å and 1 Sb at 3.13 Å", "Bi": "4 Rh (1 at 2.76 and 3 at 2.81 Å), 3 Bi at 3.32 Å and 3 La at 3.47 Å", "Sb": "4 Rh (3 at 2.71 and 1 at 3.13 Å) and 6 La (3 at 3.21 and 3 at 3.45 Å)"}, "lowest_mixture_of_other_formulas": [{"formula": "LaRh3Sb2", "space_group": "C2/m", "share_of_atoms": 0.545, "formation_energy_eV_per_atom": -0.821, "structure_is_from": "Alexandria"}, {"formula": "LaBi", "space_group": "Fm-3m", "share_of_atoms": 0.242, "formation_energy_eV_per_atom": -1.312, "structure_is_from": "the Materials Project"}, {"formula": "La2Rh3Bi2", "space_group": "I2_13", "share_of_atoms": 0.212, "formation_energy_eV_per_atom": -0.778, "structure_is_from": "Alexandria"}], "energy_above_that_mixture_meV_per_atom": 107}, "structure": {"cell": {"a": 4.66, "c": 14.157}, "sites": [["La", "1a", 0, 0, 0], ["La", "2c", 0, 0, 0.2764], ["Rh", "2d", "1/3", "2/3", 0.1281], ["Rh", "2d", "1/3", "2/3", 0.626], ["Bi", "2d", "1/3", "2/3", 0.4311], ["Sb", "2d", "1/3", "2/3", 0.8471]], "relaxed_in": "r²SCAN", "before_relaxation": {"source": "a calculated one from the Alexandria database", "space_group": "P-3m1", "cell": {"a": 4.698, "c": 14.011}, "sites": [["La", "1a", 0, 0, 0], ["La", "2c", 0, 0, 0.2741], ["Rh", "2d", "1/3", "2/3", 0.1259], ["Rh", "2d", "1/3", "2/3", 0.6315], ["Bi", "2d", "1/3", "2/3", 0.4311], ["Sb", "2d", "1/3", "2/3", 0.8482]]}}, "notes_on_the_results": {"notes": ["The formation energy is relative to double hcp La, fcc Rh, rhombohedral Bi and rhombohedral Sb.", "No lower state came from starting with parallel or opposed spins."]}, "run_times": {"relaxation_and_ground_state": ["The learned potential PET-MAD, first guess at the structure, which DFT may not use (11 atoms): 11 s on 4 vCPUs (Intel Xeon).", "Our DFT code, r²SCAN single point, 8 runs (11 atoms): from 12 s (144 k-points, light settings) to 33 s (432 k-points) on 4 vCPUs (Intel Xeon), summing to 3.0 min.", "Our DFT code, r²SCAN single point, 3 runs (22 atoms, spin-polarised, light settings): from 23 s (128 k-points) to 85 s (72 k-points) on 16 vCPUs, summing to 2.4 min.", "Our DFT code, r²SCAN relaxation (11 atoms, 192 k-points, 6 steps): 16 s on 16 vCPUs (Intel Xeon).", "Our DFT code, r²SCAN single point with band energies (11 atoms, 225 k-points, bands at 116 k-points): 13 s on 16 vCPUs (Intel Xeon).", "Our DFT code, r²SCAN single point with density of states (11 atoms, 98 k-points, 784-point k-mesh for the density of states): 16 s on 16 vCPUs (Intel Xeon).", "Our DFT code, r²SCAN+SOC single point with density of states (11 atoms, 98 k-points, 784-point k-mesh for the density of states): 38 s on 16 vCPUs (AMD EPYC).", "Together these used 74 vCPU-minutes."]}}